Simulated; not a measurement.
{"formula": "TbCo3B2", "space_group": "P6/mmm", "property": "surface energy and work function", "of": {"face": "(0 0 0 1)", "termination": "half a plane of Co, with TbB2 at 1.47 Å beneath it as cut"}, "method": {"name": "r²SCAN on a slab", "program": "our DFT code", "known_error": "In our r²SCAN tests on four faces of Fe and Ni, work functions were 0.25 to 1.0 eV too low, and Fe's mean surface energy matched measurement; other magnets' are untested."}, "notes": ["The slab was started in the crystal's magnetic order, and no other was tried at the face.", "The surface stress is rough: in our test on one face of a metal, it went from 0.8 to 1.9 N/m with the mesh and the thickness.", "The moments are sizes, for each element's outermost atoms, however deep those lie. Each is within a sphere whose radius is about 0.4 of its atom's shortest bond, so a change in that bond at the face changes the value by that alone.", "The cut leaves half of one plane on each side, and a face that ends in a whole plane can have very different values.", "The slab is bare and stoichiometric. A learned potential (PET-OMat) chose its cut and starting positions, from which r²SCAN relaxed it. A reconstruction may have been missed, and no other thickness was tried.", "The remaining notes are on the crystal's structure and ground state.", "Tb is calculated as trivalent, with its 4f electrons held in the core, so their moment and levels are left out. Its PAW file is pslibrary's, regenerated with an added f projector that was set by agreement with VASP.", "r²SCAN puts the magnetic metals Cr, Fe and Co too low in energy beside many of their compounds, so one that has been made can seem unstable, most of all where that element is among its competing phases.", "r²SCAN can give a metal moments that are too large, or that the real one lacks, and can choose the wrong order."], "caution": "Some of these results are doubtful; see the notes after them.", "values": {"surface_energy_J_per_m2": 2.52, "work_function_eV": 3.94, "tensile_surface_stress_averaged_over_directions_N_per_m": 0.4, "outer_atoms_move_out_from_slab_middle_A": {"Co": -0.43}, "moment_within_spheres_of_topmost_atoms_μB": {"Co": {"least": 1.08, "greatest": 1.51}}, "their_moment_within_spheres_in_the_crystal_μB": {"Co": 0.6}}, "structure": {"cell": {"a": 5.037, "c": 2.938}, "sites": [["Tb", "1a", 0, 0, 0], ["Co", "3g", 0.5, 0, 0.5], ["B", "2c", "1/3", "2/3", 0]], "relaxed_in": "r²SCAN", "starting_structure": "a measured one from the Crystallography Open Database", "slab": {"atoms": 48, "thickness_A": 11.8, "surface_cell": {"a": 5.04, "b": 8.73, "gamma": 90.0}}}, "ground_state": {"method": "r²SCAN", "program": "our DFT code", "energy_above_hull_meV_per_atom": 27, "magnetic_order_without_4f_moments": "antiferromagnetic"}, "notes_on_the_results": {"notes": ["Those differ slightly, which adds to the error of any difference between the runs, and can by itself fail a check.", "Relaxing forms new B–B bonds of 1.86 Å.", "The cut breaks 27.3 Co–B (2.07 Å), 27.3 Tb–Co (2.91 to 2.92 Å), 9.1 Co–Co (2.52 Å) and 4.6 Tb–Tb (2.94 Å) bonds per nm², for the two new faces together.", "Another cut of this face gives 2.58 J/m², as the mean of its two sides."]}, "run_times": {"this_property": ["The learned potential PET-OMat, first guess at the structure, which DFT may not use (12 atoms): 9 s on 4 vCPUs (AMD EPYC).", "The learned potential PET-OMat, screening and relaxations of candidate slabs, 5 runs: from 32 s (at most 123 atoms, 1 face) to 3.2 min (at most 96 atoms, 10 faces) on 16 vCPUs, summing to 6.8 min.", "Our DFT code, r²SCAN relaxation in a fixed cell, 4 runs (spin-polarised, cell with vacuum): from 2.6 min (48 atoms, 40 k-points, 5 steps) to 7.8 min (48 atoms, 40 k-points, 6 steps) on 16 vCPUs (AMD EPYC), summing to 17 min.", "Our DFT code, r²SCAN single point, 9 runs (spin-polarised): from 25 s (12 atoms, 1,771 k-points) to 8.6 min (48 atoms, 77 k-points, cell with vacuum) on 16 vCPUs (AMD EPYC), summing to 34 min.", "Our DFT code, r²SCAN relaxation in a fixed cell (72 atoms, 35 k-points, spin-polarised, cell with vacuum, 9 steps): 3.4 h on 16 vCPUs (AMD EPYC).", "Together these used 69 vCPU-hours.", "These runs were for 5 cuts of its faces together."]}}